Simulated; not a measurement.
{"material": "amorphous SiO₂/largely crystalline HfO₂ with an oxide layer of 50% C and 50% Sr", "family": "dipole layers between amorphous silica and largely crystalline hafnia", "design": {"dopant": "C", "codopant": "Sr", "share": 50}, "added_cations_1e14_per_cm2": {"C": 3.63, "Sr": 3.63}, "method": "Learned potentials made this structure. NEP89 quenched the two films, and PET-MAD relaxed them, and then, with every mass set to 25 u, melted the middle of the stack at 5000 K, held it at 3200 K for 4.5 ps, cooled it to 1400 K in 9 ps and then to 100 K, and relaxed it. r²SCAN at 500 eV (PAW, Γ point, dipole correction) then relaxed it for up to 12 steps, towards 0.12 eV/Å. Atoms tagged 0 stayed where the potentials put them, and those tagged 2 moved as one body. The undoped stacks' and crystalline oxides' values were calculated beforehand in the DFT code, with the same PAW files. A threshold shift is the vacuum step of a blank, which is the same stack with a layer of HfO₂, less this stack's. In trials with C alone, no chain of bonds joined the silica to the hafnia in 12 of 16 cells. The shift of such a cell is that of two separate faces with the oxide between them, and not of a bonded gate stack. About half of the carbon was free CO₂.", "check_against_measurements": "This method missed its check: for six elements, differences between mean shifts were 0.32 V off, where 0.25 was allowed and predicting no change gives 0.44. That supports a large change's direction, and not its size. The other quantities are unchecked. No measured shift was compared for C. Measured with Sr alone, in other stacks: the most negative of five caps of unknown dose (Kirsch et al., Applied Physics Letters, 2008), whose shifts were 0.25 to 0.6 V in size (Sivasubramani et al., VLSI Symposium 2007).", "limits": "There is no silicon channel, gate metal or fixed charge, and the layer was put at the interface by hand. The potentials have no explicit long-range electrostatics. PET-MAD's energies favour large dipoles more than r²SCAN's do, so it probably exaggerates differences between layers. The slab's free faces can set its gap. The melt's height is fixed by an assumed volume for each oxide, which the added thickness mostly repeats.", "note": "This is one small glass. Its step scatters from glass to glass by 0.6 to 1.2 V, depending on the layer, so only the mean of many is a prediction. A state's shares are as the DFT code divides it among the atoms, and another division would give other shares.", "zero_of_the_shifts": "The blank only adds HfO₂ to HfO₂, which should shift nothing, yet its vacuum step lies 0.26 ± 0.05 V from that of the stack with no layer, for an unknown cause. So the zero of these shifts is unsure by about that much, and those from the blank were mostly more negative than the measured ones.", "threshold_shift_of_all_cells_V": {"mean": -0.908, "standard_error": 0.102, "cells": 125, "mean_from_the_stack_with_no_layer": -0.639}, "r2SCAN": {"vacuum_step_hafnia_less_silica_eV": -2.153, "slab_gap_eV": 2.995, "highest_filled_state_shares": {"O": 0.93, "Si": 0.05, "Hf": 0.0, "C": 0.0, "Sr": 0.01}, "lowest_empty_state_shares": {"O": 0.41, "Si": 0.0, "Hf": 0.59, "C": 0.0, "Sr": 0.0}, "threshold_shift_V": 1.187, "largest_force_left_eV_per_angstrom": 1.267, "dopants": {"C": {"effective_coordination_number": 2.66, "oxygen_bond_angstrom": 1.254, "share_of_its_oxygens_on_Si": 0.18, "share_of_its_oxygens_on_Hf": 0.36}, "Sr": {"effective_coordination_number": 6.06, "oxygen_bond_angstrom": 2.582, "share_of_its_oxygens_on_Si": 0.5, "share_of_its_oxygens_on_Hf": 0.36}}, "Si_O_Si_bridges": 44, "oxygens_on_one_Si": 9, "O_O_bonds": 0}, "HSE06_on_that_structure": {"vacuum_step_hafnia_less_silica_eV": -2.304, "slab_gap_eV": 4.066}, "structure_from_the_learned_potentials": {"cell_angstrom": [10.5, 10.5, 30.0], "elements": "O Si Si Si O O O Si O O O O O O O Si O O Si Si O O Si O O Si O O Si O Si O Si O Si O O O Si O O O O O Si Si O O O Si O O O O Si O O Si O O O O O Si O Si O Si Si Si O O O O Hf O O O Hf Hf O Hf O Hf Hf O O Hf O O O O Hf O O O O Hf Hf O O O Hf O O Hf O O O O Hf O Hf Hf O O Hf Hf Hf O O O O O O O O O Hf O O Hf Hf Hf Hf O O O O Hf O O O O C O Sr O O Sr O C O O O O Sr O O O Sr C C O", "tags": "00010101100101010011101101110001011110000001000010010101011110101100010112121211111222221212111212222222112122211212121121221211112122121122211111111111111111111111", "positions_angstrom": [[7.743, 0.365, 5.729], [9.655, 6.299, 8.348], [7.18, 1.645, 6.604], [8.438, 6.773, 11.256], [1.966, 5.513, 5.931], [2.903, 4.02, 9.892], [10.245, 7.582, 7.563], [2.563, 9.368, 10.486], [2.127, 0.369, 10.95], [6.762, 8.245, 5.534], [7.498, 1.3, 8.182], [10.043, 0.456, 10.813], [8.402, 5.485, 7.697], [3.837, 8.234, 13.844], [0.429, 5.288, 8.269], [9.839, 0.142, 12.399], [3.124, 0.401, 6.955], [3.268, 7.054, 7.693], [0.52, 8.078, 12.186], [3.824, 5.03, 10.798], [5.937, 9.609, 12.827], [9.973, 4.476, 5.978], [4.078, 7.635, 15.331], [5.329, 4.195, 11.058], [5.882, 6.712, 7.522], [10.142, 5.7, 13.56], [9.626, 5.921, 15.055], [7.122, 10.063, 10.305], [1.796, 0.036, 7.825], [5.55, 1.588, 6.405], [4.544, 6.226, 8.28], [3.207, 5.268, 12.204], [3.195, 3.532, 8.372], [9.12, 6.525, 9.813], [0.728, 2.75, 12.864], [8.333, 10.162, 12.639], [8.839, 5.896, 12.599], [1.057, 1.199, 8.72], [6.973, 10.341, 8.731], [4.412, 6.795, 5.395], [4.245, 4.676, 7.898], [9.366, 8.758, 5.543], [4.045, 2.17, 8.48], [3.707, 0.321, 13.485], [7.913, 9.271, 6.124], [8.308, 4.665, 6.3], [7.144, 5.593, 5.496], [2.264, 9.379, 8.871], [6.22, 5.091, 12.881], [2.872, 6.86, 6.116], [5.365, 10.351, 8.373], [4.401, 6.296, 9.894], [7.734, 9.245, 7.772], [3.975, 9.172, 11.263], [6.051, 6.814, 5.91], [0.878, 2.63, 11.223], [7.751, 3.126, 6.274], [7.156, 9.412, 11.795], [0.46, 9.554, 12.956], [1.647, 8.164, 11.055], [0.052, 4.15, 13.33], [1.903, 3.441, 7.36], [9.561, 8.018, 11.57], [0.908, 4.65, 6.837], [6.731, 2.217, 13.896], [4.31, 9.522, 12.855], [0.64, 10.018, 6.854], [0.274, 8.526, 6.363], [4.538, 0.976, 7.523], [0.906, 1.244, 10.354], [1.712, 7.989, 5.725], [7.19, 7.79, 11.668], [3.961, 3.543, 19.001], [2.234, 5.813, 22.784], [5.29, 2.258, 20.485], [10.208, 2.318, 22.577], [4.037, 1.112, 19.454], [2.235, 9.314, 22.786], [2.006, 4.271, 19.052], [2.152, 7.711, 18.271], [5.665, 0.694, 16.452], [6.408, 5.814, 20.024], [3.158, 6.07, 18.833], [3.701, 9.312, 24.184], [6.365, 0.569, 23.082], [7.48, 2.32, 22.785], [4.953, 5.818, 22.6], [6.365, 7.567, 23.082], [9.029, 0.224, 20.362], [4.996, 0.566, 24.557], [5.53, 8.206, 15.836], [7.811, 4.069, 24.601], [10.462, 9.264, 20.454], [5.831, 5.712, 18.173], [1.012, 2.317, 18.962], [7.478, 9.319, 22.787], [2.857, 7.9, 16.413], [3.701, 2.312, 24.184], [8.958, 2.317, 24.165], [10.25, 7.568, 24.532], [7.81, 0.57, 24.6], [10.206, 5.816, 22.577], [3.7, 5.812, 24.182], [4.952, 9.318, 22.601], [6.385, 7.62, 20.934], [2.26, 0.336, 18.923], [2.553, 7.562, 24.6], [8.942, 8.005, 20.268], [2.553, 4.062, 24.6], [4.996, 7.564, 24.557], [1.121, 0.562, 23.065], [6.092, 4.056, 20.95], [10.02, 6.054, 20.428], [1.121, 4.062, 23.062], [1.103, 0.542, 20.852], [2.552, 0.562, 24.605], [4.209, 5.099, 17.211], [8.958, 5.816, 24.164], [10.174, 2.082, 20.442], [0.6, 4.117, 20.799], [10.251, 4.064, 24.533], [3.236, 9.091, 19.009], [10.248, 0.567, 24.532], [4.996, 4.066, 24.558], [0.764, 9.323, 18.618], [4.954, 2.319, 22.601], [4.717, 3.431, 16.249], [8.443, 2.71, 19.628], [7.324, 9.374, 20.39], [0.968, 7.527, 20.9], [2.236, 2.311, 22.786], [6.682, 9.593, 16.73], [1.12, 7.563, 23.062], [8.957, 9.317, 24.165], [4.521, 1.891, 17.434], [7.48, 5.818, 22.785], [6.457, 2.336, 18.704], [2.773, 0.978, 17.116], [7.811, 7.567, 24.599], [6.365, 4.068, 23.083], [10.206, 9.317, 22.577], [2.146, 4.321, 17.12], [6.338, 0.615, 20.978], [4.31, 6.011, 15.39], [7.729, 2.692, 18.541], [8.28, 5.45, 19.795], [4.044, 3.728, 13.737], [8.186, 3.001, 17.446], [10.17, 1.499, 13.258], [10.19, 4.29, 16.573], [8.612, 10.478, 16.859], [6.278, 4.954, 11.626], [6.634, 9.23, 18.619], [10.36, 9.579, 15.769], [0.77, 6.806, 13.158], [1.976, 2.541, 13.814], [1.824, 0.301, 14.816], [0.539, 5.869, 18.712], [7.722, 3.982, 15.021], [8.273, 8.715, 15.618], [7.262, 6.742, 14.433], [7.232, 3.09, 14.458], [9.176, 9.604, 16.073], [7.15, 5.46, 10.854]]}, "structure_after_r2SCAN": {"cell_angstrom": [10.5, 10.5, 30.0], "elements": "O Si Si Si O O O Si O O O O O O O Si O O Si Si O O Si O O Si O O Si O Si O Si O Si O O O Si O O O O O Si Si O O O Si O O O O Si O O Si O O O O O Si O Si O Si Si Si O O O O Hf O O O Hf Hf O Hf O Hf Hf O O Hf O O O O Hf O O O O Hf Hf O O O Hf O O Hf O O O O Hf O Hf Hf O O Hf Hf Hf O O O O O O O O O Hf O O Hf Hf Hf Hf O O O O Hf O O O O C O Sr O O Sr O C O O O O Sr O O O Sr C C O", "tags": "00010101100101010011101101110001011110000001000010010101011110101100010112121211111222221212111212222222112122211212121121221211112122121122211111111111111111111111", "positions_angstrom": [[7.743, 0.365, 5.729], [9.655, 6.299, 8.348], [7.18, 1.645, 6.604], [8.433, 6.82, 11.262], [1.966, 5.513, 5.931], [2.912, 4.02, 9.888], [10.245, 7.582, 7.563], [2.554, 9.373, 10.467], [2.074, 0.346, 10.954], [6.762, 8.245, 5.534], [7.498, 1.3, 8.182], [9.994, 0.52, 10.747], [8.402, 5.485, 7.697], [3.718, 8.754, 13.824], [0.429, 5.288, 8.269], [9.794, 0.215, 12.329], [3.124, 0.401, 6.955], [3.268, 7.054, 7.693], [0.507, 8.15, 12.187], [3.839, 5.033, 10.789], [5.952, 9.738, 12.757], [9.973, 4.476, 5.978], [4.321, 7.962, 15.103], [5.36, 4.21, 11.0], [5.882, 6.712, 7.522], [10.164, 5.749, 13.531], [9.776, 5.635, 15.063], [7.151, 10.159, 10.304], [1.796, 0.036, 7.825], [5.55, 1.588, 6.405], [4.544, 6.226, 8.28], [3.246, 5.152, 12.223], [3.195, 3.532, 8.372], [9.15, 6.504, 9.836], [0.686, 2.799, 12.784], [8.335, 10.16, 12.648], [8.79, 6.038, 12.693], [1.057, 1.199, 8.72], [6.973, 10.341, 8.731], [4.412, 6.795, 5.395], [4.245, 4.676, 7.898], [9.366, 8.758, 5.543], [4.045, 2.17, 8.48], [3.806, 0.721, 13.182], [7.913, 9.271, 6.124], [8.308, 4.665, 6.3], [7.144, 5.593, 5.496], [2.264, 9.379, 8.871], [6.269, 4.959, 12.885], [2.872, 6.86, 6.116], [5.365, 10.351, 8.373], [4.381, 6.317, 9.896], [7.734, 9.245, 7.772], [4.008, 9.293, 11.172], [6.051, 6.814, 5.91], [0.982, 2.621, 11.189], [7.751, 3.126, 6.274], [7.173, 9.441, 11.754], [0.448, 9.67, 12.887], [1.684, 8.179, 11.103], [0.128, 4.276, 13.045], [1.903, 3.441, 7.36], [9.564, 8.076, 11.55], [0.908, 4.65, 6.837], [6.718, 2.154, 12.936], [4.355, 9.833, 12.683], [0.64, 10.018, 6.854], [0.274, 8.526, 6.363], [4.538, 0.976, 7.523], [0.896, 1.245, 10.329], [1.712, 7.989, 5.725], [7.161, 7.848, 11.521], [4.151, 3.782, 18.619], [2.533, 6.274, 22.226], [5.571, 2.727, 19.935], [10.506, 2.779, 22.02], [4.531, 1.365, 18.883], [2.534, 9.775, 22.229], [2.248, 4.632, 18.633], [2.433, 7.94, 18.204], [6.106, 1.133, 15.782], [6.591, 6.268, 19.422], [3.554, 6.305, 18.612], [3.999, 9.773, 23.626], [6.664, 1.03, 22.524], [7.779, 2.782, 22.227], [5.251, 6.28, 22.042], [6.664, 8.028, 22.525], [9.311, 0.685, 19.776], [5.294, 1.027, 23.999], [5.745, 8.612, 15.508], [8.109, 4.53, 24.043], [10.725, 9.742, 19.895], [6.094, 6.021, 17.541], [1.2, 2.743, 18.364], [7.776, 9.78, 22.23], [3.244, 7.923, 16.358], [3.999, 2.773, 23.626], [9.256, 2.779, 23.607], [10.548, 8.029, 23.974], [8.108, 1.032, 24.042], [10.504, 6.278, 22.019], [3.998, 6.274, 23.624], [5.251, 9.779, 22.043], [6.649, 8.085, 20.332], [2.696, 0.624, 18.541], [2.851, 8.023, 24.043], [9.227, 8.463, 19.744], [2.851, 4.524, 24.042], [5.294, 8.025, 24.0], [1.419, 1.024, 22.507], [6.38, 4.525, 20.394], [10.221, 6.526, 19.908], [1.419, 4.524, 22.505], [1.411, 1.008, 20.315], [2.851, 1.023, 24.047], [4.334, 5.479, 16.691], [9.256, 6.278, 23.607], [10.422, 2.535, 19.879], [0.854, 4.519, 20.295], [10.549, 4.525, 23.975], [3.524, 9.389, 18.904], [10.546, 1.028, 23.975], [5.294, 4.527, 24.001], [1.146, 9.746, 18.129], [5.252, 2.78, 22.044], [4.867, 3.769, 15.812], [8.715, 3.207, 19.105], [7.571, 9.842, 19.791], [1.278, 8.004, 20.343], [2.534, 2.772, 22.229], [7.075, 9.96, 16.042], [1.418, 8.025, 22.505], [9.255, 9.778, 23.607], [4.916, 2.152, 16.922], [7.778, 6.279, 22.228], [6.742, 2.809, 18.161], [3.152, 1.192, 16.674], [8.109, 8.028, 24.041], [6.664, 4.529, 22.525], [10.504, 9.778, 22.02], [2.385, 4.747, 16.702], [6.658, 1.069, 20.439], [4.676, 6.384, 14.937], [8.037, 3.087, 17.996], [8.481, 5.959, 19.255], [4.135, 3.235, 13.324], [8.536, 3.22, 16.881], [10.038, 1.623, 13.118], [10.822, 3.662, 15.831], [9.11, 10.505, 15.917], [6.314, 4.931, 11.63], [7.059, 9.793, 17.96], [10.732, 8.986, 15.545], [0.746, 6.916, 13.197], [1.756, 2.547, 13.963], [1.975, 0.146, 14.68], [0.93, 6.358, 18.365], [8.101, 3.42, 14.327], [8.527, 8.47, 15.352], [7.366, 6.226, 14.863], [7.427, 2.775, 13.634], [9.542, 9.287, 15.592], [7.178, 5.481, 10.881]]}, "run_times": ["melt and quench of 2 cells with the learned potential PET-MAD, 64 runs (164 atoms): 3,120 to 6,365 s each on 4 vCPUs (AMD EPYC, Intel Xeon).", "r²SCAN relaxation, 126 runs (164 atoms): 110 to 1,113 s each on 16 vCPUs (AMD EPYC, Intel Xeon).", "HSE06 single point, 4 runs (164 atoms): 417 to 576 s each on 16 vCPUs (AMD EPYC)."]}